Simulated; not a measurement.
{"title": "On amorphous GaF₃, one Ga atom takes 2 Cl in exchange for the surface's halide", "sort": "ligand exchange", "process": "A model of a step in thermal atomic layer etching. Materials and reagents are varied systematically, so this pair needn't be a known or workable etch.", "surface": "amorphous GaF₃. The reacting atom is one of the top Ga atoms, chosen for its low coordination. It starts with 5 F as neighbours, of which 1 F is terminal.", "notation": "Each energy is that of its equation's right side less the left, so it's negative where energy is released. What isn't in square brackets is a gas.", "series": [{"series": "On fluorides and fluorinated surfaces, a metal atom takes 2 Cl in exchange for the surface's halide", "what_changes": "the surface", "here": "amorphous GaF₃"}, {"series": "On surfaces of GaF₃, a metal atom takes 2 Cl in exchange for the surface's halide", "what_changes": "the face or the site", "here": "amorphous GaF₃"}, {"series": "On amorphous GaF₃, one Ga atom takes 2 of an anionic ligand in exchange for the surface's halide", "what_changes": "the ligand", "here": "Cl"}, {"series": "On amorphous GaF₃, one Ga atom takes one Cl after another", "what_changes": "their number", "here": 2}], "method": {"slab": "The slab is the lowest of 16 melts that were quenched within about 25 ps by the learned potential PET-MAD with D3(BJ). Both its sides were relaxed in r²SCAN+rVV10 before its lowest atoms were held. For this record DFT relaxed all but the 37 held atoms of the slab's 96 (Ga₂₄F₇₂), in a periodic cell of 11.80 by 11.80 Å at 90° (1.39 nm²) that is 30 Å high.", "dft": "Plane-wave PAW DFT in our DFT code, with a cutoff of 570 eV (around which the plane waves fade out), the Γ point alone, Gaussian smearing of 0.02 eV and a dipole correction. Each gas is one molecule in a box, at the same cutoff. Structures were converged on r²SCAN+rVV10's own forces, to 0.03 eV/Å unless a doubt says otherwise, by our optimiser, in which a learned potential only chooses the next point. Each energy is then a single point with a search for lower electronic states, magnetic ones included. The values in HSE06-D3(BJ), rev-vdW-DF2, RPBE and ωB97M-V are such single points on r²SCAN+rVV10's structures, and not those methods' own minima or saddles. RPBE has no dispersion term, so can put a state that dispersion binds, as it does a large adsorbed molecule, far too high.", "search": "Each changed surface was searched with the potential PET-MAD-S 1.6, learned from r²SCAN without spin, with D3(BJ) added, in 144 to 672 relaxations from random starts, short hot dynamics, ligands placed anew and hops of anions. Only forms in which every ligand is whole and bonded to the reacting atom, and no other metal atom has moved by over 1.6 Å, were counted. Those counts include a deeper search, from new starts and with more moves of anions, for the surface with 2 Cl on its Ga atom and 2 F fewer and the surface without its Ga atom and 3 F. The vacancy was also searched without the limit on moves. Molecules' shapes and spins were searched with the learned potential OrbMol-v2. DFT relaxed the lowest one or few of each, and its own lowest is given. A lower form may exist."}, "known_errors": ["This sort missed our check against the temperatures at which chlorosilanes and TiCl₄ begin to etch fluoride powders, which tests only an order. Over 17 cases, the energy of an atom's whole removal from one flat face in r²SCAN+rVV10 put 28 of 38 like pairs (74%) in the measured order, where the mark was 75% and chance gives 50%. Those cases rest on seven slabs, and no other ligand or sort of surface was tested.", "A search with twice the effort and another seed led DFT to a form of one of the changed surfaces over 0.1 eV lower in 11 of 46 repeated cases (by up to 1.33 eV). Those repeats were made without any deeper search. On halides, slabs with 1.5 to 2.1 times the atoms changed 12 cases' energies by 0.076 eV on average (2.1% of their mean size), and by at most 0.22. VASP, on the same structures and where it found the same total moments, changed 26 cases' energies by 0.035 eV on average (1.3% of their mean size), and by at most 0.18. A finer k-mesh changed 24 cases' energies by 0.007 eV on average (0.2% of their mean size), and by at most 0.08.", "With two or more ligands on the atom, one search alone can miss a far lower form. ", "Molecules and crystals passed our check of the changes between like cases, against measured or tabulated enthalpies, which include the vibrations that these energies lack. r²SCAN+rVV10's mean errors, with their shares of the enthalpies' mean size, were 0.17 eV (5%) for 19 sublimations of halides, 0.10 eV (9%) for 13 gaseous dimers and adducts, 0.31 eV (33%) for 9 gas reactions that each exchange two to four F for Cl (half of it from InF₃ alone) and 0.33 eV (35%) for 4 reactions that form gaseous acetylacetonates. In the first two groups its values mostly lie above the enthalpies. On r²SCAN+rVV10's structures the four shares were 4, 8, 50 and 52% in HSE06-D3(BJ); 11, 10, 39 and 46% in rev-vdW-DF2; 43, 42, 41 and 53% in RPBE; 4, 5, 35 and 24% in ωB97M-V.", "Energies are electronic ones, extrapolated to no smearing, with no zero-point, thermal or entropy terms and no spin–orbit coupling. They hold for this slab and coverage, and the slab's size wasn't varied for this case.", "These are differences between minima. No barrier was calculated, nor any decomposition of the ligands, and each gas is the one written molecule, though some would condense or form larger ones."], "doubts": ["An amorphous surface has many unlike sites, and this is one site of one small model."], "values": [{"quantity": "energy to take up the last ligand from its acid", "definition": "[the surface with 1 Cl on its Ga atom and 1 F fewer] + HCl → [the surface with 2 Cl on its Ga atom and 2 F fewer] + HF", "eV": {"r²SCAN+rVV10": -0.11, "HSE06-D3(BJ)": -0.21, "rev-vdW-DF2": -0.12, "RPBE": 0.09, "ωB97M-V": -0.1}, "agreement": "The 4 methods with dispersion agree on the sign, and span 0.11 eV, or 100% of r²SCAN+rVV10's value. RPBE, without dispersion, has the opposite sign to r²SCAN+rVV10."}, {"quantity": "energy for the atom to leave with its ligands", "definition": "[the surface with 2 Cl on its Ga atom and 2 F fewer] → [the surface without its Ga atom and 3 F] + GaFCl₂", "eV": {"r²SCAN+rVV10": 2.78, "HSE06-D3(BJ)": 2.52, "rev-vdW-DF2": 2.19, "RPBE": 1.17, "ωB97M-V": 2.67}, "agreement": "The 4 methods with dispersion agree on the sign, and span 0.59 eV, or 21% of r²SCAN+rVV10's value. RPBE, without dispersion, has the same sign as r²SCAN+rVV10."}, {"quantity": "energy for the atom to leave as its plain halide", "definition": "[the starting surface] → [the surface without its Ga atom and 3 F] + GaF₃", "eV": {"r²SCAN+rVV10": 3.1, "HSE06-D3(BJ)": 2.78, "rev-vdW-DF2": 2.46, "RPBE": 1.69, "ωB97M-V": 2.98}, "agreement": "The 4 methods with dispersion agree on the sign, and span 0.64 eV, or 21% of r²SCAN+rVV10's value. RPBE, without dispersion, has the same sign as r²SCAN+rVV10."}, {"quantity": "energy of the whole removal from this site", "definition": "[the starting surface] + 2 HCl → [the surface without its Ga atom and 3 F] + GaFCl₂ + 2 HF", "eV": {"r²SCAN+rVV10": 2.31, "HSE06-D3(BJ)": 1.86, "rev-vdW-DF2": 1.69, "RPBE": 0.93, "ωB97M-V": 2.16}, "agreement": "The 4 methods with dispersion agree on the sign, and span 0.62 eV, or 27% of r²SCAN+rVV10's value. RPBE, without dispersion, has the same sign as r²SCAN+rVV10."}, {"quantity": "energy of the vacancy's healing", "definition": "[the surface without its Ga atom and 3 F] → [the surface without its Ga atom and 3 F, with its other metal atoms free to change sites]", "eV": {"HSE06-D3(BJ)": 0.04, "rev-vdW-DF2": -0.03, "RPBE": 0.35}}, {"quantity": "dimerisation energy of the product", "definition": "2 GaFCl₂ → (GaFCl₂)₂", "eV": {"r²SCAN+rVV10": -1.77, "HSE06-D3(BJ)": -1.59, "rev-vdW-DF2": -1.42, "RPBE": -1.02, "ωB97M-V": -1.68}, "agreement": "The 4 methods with dispersion agree on the sign, and span 0.35 eV, or 20% of r²SCAN+rVV10's value. RPBE, without dispersion, has the same sign as r²SCAN+rVV10."}, {"quantity": "energy to take up the last ligand from another reagent", "definition": "[the surface with 1 Cl on its Ga atom and 1 F fewer] + SiCl₄ → [the surface with 2 Cl on its Ga atom and 2 F fewer] + SiFCl₃", "eV": {"r²SCAN+rVV10": -0.66, "HSE06-D3(BJ)": -0.64, "rev-vdW-DF2": -0.6, "RPBE": -0.38, "ωB97M-V": -0.63}, "agreement": "The 4 methods with dispersion agree on the sign, and span 0.06 eV, or 9% of r²SCAN+rVV10's value. RPBE, without dispersion, has the same sign as r²SCAN+rVV10."}, {"quantity": "energy of the whole removal from this site by that reagent", "definition": "[the starting surface] + 2 SiCl₄ → [the surface without its Ga atom and 3 F] + GaFCl₂ + 2 SiFCl₃", "eV": {"r²SCAN+rVV10": 1.22, "HSE06-D3(BJ)": 0.99, "rev-vdW-DF2": 0.73, "RPBE": 0.01, "ωB97M-V": 1.12}, "agreement": "The 4 methods with dispersion agree on the sign, and span 0.49 eV, or 40% of r²SCAN+rVV10's value."}], "notes": ["In the search for the surface with 2 Cl on its Ga atom and 2 F fewer, the learned potential met a form 0.12 eV below its own lowest, in which a ligand was no longer bonded to the reacting atom, and which DFT didn't calculate. That form was passed over, so the state may be metastable.", "The energies of leaving and removal are to the vacancy at the atom's own site. Adding the energy of healing gives them once its neighbours have moved."], "states": {"about": "All of these are r²SCAN+rVV10's, unless a key names another method. An atom's number is its place in the cell, and a bonded neighbour is any atom within about 1.3 times the sum of the covalent radii. A slab's gap and edges are those of the whole thin slab at its k-points, surface states and underside included, so they aren't the material's own. Where a molecule has no bound empty level, its LUMO is a state of its box. The dipole is the whole cell's, and is positive where its positive end is on top. Numbers differ from state to state. Positions are those of the reacting atom, its ligands and their bonded neighbours, or of the atoms around a vacancy, with the vacuum along +z.", "each": [{"state": "the starting surface", "formula": "Ga₂₄F₇₂", "bonded_neighbours_Å": {"Ga78": "F61 1.71, F7 1.83, F3 1.85, F26 1.97, F21 2.09"}, "bonds_that_tie_it_to_the_surface_Å": {"Ga78": [1.83, 1.85, 1.97, 2.09]}, "bader_charges_e": {"Ga78": 2.18}, "gap_eV": {"r²SCAN+rVV10": 4.3, "HSE06-D3(BJ)": 5.83}, "band_edges_from_the_vacuum_eV": {"r²SCAN+rVV10": {"highest_filled": -9.67, "lowest_empty": -5.37}, "HSE06-D3(BJ)": {"highest_filled": -10.86, "lowest_empty": -5.03}}, "dipole_e_Å": -0.21, "positions_Å": "F3 10.85 13.20 14.42; F7 8.50 12.63 12.60; F21 9.53 10.95 14.22; F26 8.63 14.87 13.99; F61 8.07 12.76 15.72; Ga78 9.02 12.97 14.32"}, {"state": "the surface with 1 Cl on its Ga atom and 1 F fewer", "formula": "Ga₂₄ClF₇₁", "other_starts_relaxed_by_dft_lie_higher_by_eV": [0.2, 0.24, 0.43], "bonded_neighbours_Å": {"Ga77": "F60 1.83, F3 1.85, F25 1.98, F20 2.14, Cl96 2.08"}, "bonds_that_tie_it_to_the_surface_Å": {"Ga77": [1.83, 1.85, 1.98, 2.14]}, "ligands'_bonds_to_metal_atoms_Å": ["Cl: Cl96–Ga77 2.08"], "rise_from_its_starting_place_Å": 0.04, "bader_charges_e": {"Ga77": 2.02, "Cl96": -0.51}, "gap_eV": {"r²SCAN+rVV10": 3.98, "HSE06-D3(BJ)": 5.04}, "dipole_e_Å": -0.06}, {"state": "the surface with 2 Cl on its Ga atom and 2 F fewer", "formula": "Ga₂₄Cl₂F₇₀", "other_starts_relaxed_by_dft_lie_higher_by_eV": [0.19, 0.41], "bonded_neighbours_Å": {"Ga76": "F7 1.85, F3 1.88, F59 2.02, Cl96 2.10, Cl95 2.40"}, "bonds_that_tie_it_to_the_surface_Å": {"Ga76": [1.85, 1.88, 2.02]}, "ligands'_bonds_to_metal_atoms_Å": ["Cl: Cl95–Ga76 2.40, Cl95–Ga90 2.29", "Cl: Cl96–Ga76 2.10"], "rise_from_its_starting_place_Å": 0.18, "bader_charges_e": {"Ga76": 1.95, "Cl95": -0.55, "Cl96": -0.52, "sum over the ligands": -1.06}, "gap_eV": {"r²SCAN+rVV10": 3.69, "HSE06-D3(BJ)": 4.75}, "band_edges_from_the_vacuum_eV": {"r²SCAN+rVV10": {"highest_filled": -8.85, "lowest_empty": -5.16}, "HSE06-D3(BJ)": {"highest_filled": -9.55, "lowest_empty": -4.8}}, "dipole_e_Å": -0.06, "positions_Å": "F3 10.86 12.99 14.47; F7 8.47 12.64 12.74; F59 9.52 10.80 14.22; Ga76 9.00 12.73 14.50; Ga90 7.37 15.94 12.87; Cl95 8.75 15.12 14.50; Cl96 7.86 12.28 16.20"}, {"state": "HCl", "formula": "HCl", "bonded_neighbours_Å": {"H1": "Cl2 1.28"}, "bader_charges_e": {"H1": 0.29, "Cl2": -0.29}}, {"state": "HF", "formula": "HF", "bonded_neighbours_Å": {"H1": "F2 0.92"}, "bader_charges_e": {"H1": 0.72, "F2": -0.72}}, {"state": "the surface without its Ga atom and 3 F", "formula": "Ga₂₃F₆₉", "other_starts_relaxed_by_dft_lie_higher_by_eV": [0.23, 0.3, 0.41, 0.44], "bonded_neighbours_Å": {"F7": "Ga89 1.86, Ga78 1.90", "Ga89": "F20 1.72, F7 1.86, F27 1.88, F69 1.89, F19 1.99", "F20": "Ga89 1.72", "Ga85": "F19 1.84, F14 1.89, F2 1.89, F27 1.91, F42 1.91, F36 1.92", "F58": "Ga88 1.86, Ga91 2.01", "Ga88": "F58 1.86, F56 1.89, F51 1.90, F52 1.90, F45 1.91, F43 1.96", "Ga92": "F10 1.86, F34 1.87, F14 1.88, F21 1.88, F68 1.89, F35 1.91", "Ga91": "F3 1.72, F35 1.82, F56 1.90, F9 1.92, F58 2.01"}, "gap_eV": {"r²SCAN+rVV10": 4.92, "HSE06-D3(BJ)": 6.46}, "dipole_e_Å": 0.08, "positions_Å": "F7 -3.28 12.75 12.70; F20 -2.81 10.22 14.37; F58 -3.28 16.38 13.69; Ga85 0.28 12.53 12.82; Ga88 -4.76 16.15 12.58; Ga89 -2.33 11.18 13.03; Ga91 -2.24 17.69 12.59; Ga92 -0.26 15.35 10.89"}, {"state": "GaFCl₂", "formula": "GaCl₂F", "bonded_neighbours_Å": {"Ga1": "F2 1.73, Cl4 2.09, Cl3 2.09"}, "bader_charges_e": {"Ga1": 1.76, "F2": -0.7, "Cl3": -0.53, "Cl4": -0.53}, "homo_lumo_gap_eV": {"r²SCAN+rVV10": 5.86, "HSE06-D3(BJ)": 6.82}, "positions_Å": "Ga1 8.15 7.65 7.91; F2 8.42 9.35 7.76; Cl3 6.90 6.72 6.51; Cl4 9.10 6.64 9.48"}, {"state": "GaF₃", "formula": "GaF₃", "bonded_neighbours_Å": {"Ga1": "F4 1.72, F2 1.72, F3 1.72"}, "bader_charges_e": {"Ga1": 2.07, "F4": -0.69}}, {"state": "the surface without its Ga atom and 3 F, with its other metal atoms free to change sites", "formula": "Ga₂₃F₆₉", "other_starts_relaxed_by_dft_lie_higher_by_eV": [0.0, 0.36, 0.37, 0.51], "bonded_neighbours_Å": {"F3": "Ga85 1.89, Ga89 1.92", "F7": "Ga89 1.87, Ga78 1.89", "Ga89": "F20 1.72, F7 1.87, F36 1.90, F3 1.92, F69 1.92", "F20": "Ga89 1.72", "F58": "Ga88 1.88, Ga91 1.97", "Ga88": "F58 1.88, F51 1.88, F56 1.90, F45 1.91, F52 1.92, F43 1.93", "Ga79": "F36 1.85, F32 1.90, F48 1.90, F33 1.91, F19 1.94, F27 2.00", "Ga92": "F34 1.86, F10 1.87, F21 1.87, F14 1.88, F68 1.88, F35 1.92"}, "gap_eV": {"r²SCAN+rVV10": 4.79, "HSE06-D3(BJ)": 6.33}, "dipole_e_Å": 0.28}, {"state": "(GaFCl₂)₂", "formula": "Ga₂Cl₄F₂", "bonded_neighbours_Å": {"Ga1": "F2 1.91, F6 1.91, Cl4 2.09, Cl3 2.09", "Ga5": "F2 1.91, F6 1.91, Cl8 2.09, Cl7 2.09"}, "bader_charges_e": {"Ga1": 1.82, "Ga5": 1.82, "F6": -0.74, "Cl8": -0.54}}, {"state": "SiCl₄", "formula": "SiCl₄", "bonded_neighbours_Å": {"Si1": "Cl3 2.02, Cl2 2.02, Cl5 2.02, Cl4 2.02"}, "bader_charges_e": {"Si1": 3.03, "Cl5": -0.76}}, {"state": "SiFCl₃", "formula": "SiCl₃F", "bonded_neighbours_Å": {"Si1": "F2 1.57, Cl3 2.01, Cl4 2.01, Cl5 2.01"}, "bader_charges_e": {"Si1": 3.14, "F2": -0.86, "Cl5": -0.76}}]}, "run_times": ["r²SCAN+rVV10 relaxation in our DFT code, with the learned potential PET-MAD choosing the steps, 18 runs (92 to 96 atoms): 38 to 136 s each on 16 vCPUs (AMD EPYC, Intel Xeon).", "r²SCAN+rVV10 single point in our DFT code, with a search for lower electronic states, 18 runs (92 to 96 atoms): 47 to 169 s each on 16 vCPUs (AMD EPYC, Intel Xeon).", "search for low forms with the learned potential PET-MAD and D3(BJ), 8 runs (92 to 96 atoms): 728 to 5,409 s each on 16 vCPUs (AMD EPYC, Intel Xeon).", "rev-vdW-DF2 single point in our DFT code, with a search for lower electronic states, 5 runs (92 to 96 atoms): 33 to 139 s each on 16 vCPUs (AMD EPYC, Intel Xeon).", "RPBE single point in our DFT code, with a search for lower electronic states, 5 runs (92 to 96 atoms): 45 to 96 s each on 16 vCPUs (Intel Xeon).", "HSE06-D3(BJ) single point in our DFT code, with a search for lower electronic states, 5 runs (92 to 96 atoms): 13 to 22 s each on one H100.", "ωB97M-V single point in our DFT code, with a search for lower electronic states, 5 runs (92 to 96 atoms): 26 to 44 s each on one H100.", "search for a molecule's low forms with the learned potential OrbMol-v2, 7 runs (2 to 7 atoms): 9 to 20 s each on 8 vCPUs (AMD EPYC, Intel Xeon).", "r²SCAN+rVV10 relaxation of a molecule in our DFT code, with the learned potential OrbMol-v2 choosing the steps, 7 runs (2 to 8 atoms): 12 to 17 s each on 16 vCPUs (AMD EPYC).", "r²SCAN+rVV10 single point of a molecule in our DFT code, with a search for lower electronic states, 6 runs (2 to 5 atoms): 28 to 37 s each on 8 vCPUs (AMD EPYC).", "rev-vdW-DF2 single point of a molecule in our DFT code, with a search for lower electronic states, 6 runs (2 to 5 atoms): 18 to 26 s each on 8 vCPUs (AMD EPYC).", "RPBE single point of a molecule in our DFT code, with a search for lower electronic states, 6 runs (2 to 5 atoms): 9 to 12 s each on 8 vCPUs (AMD EPYC).", "HSE06-D3(BJ) single point of a molecule in our DFT code, with a search for lower electronic states, 6 runs (2 to 5 atoms): 17 to 28 s each on 8 vCPUs (AMD EPYC).", "ωB97M-V single point of a molecule in our DFT code, with a search for lower electronic states, 6 runs (2 to 5 atoms): 60 to 99 s each on 8 vCPUs (AMD EPYC).", "r²SCAN+rVV10 single point of a molecule in our DFT code, with a search for lower electronic states (8 atoms): 21 s on 16 vCPUs (AMD EPYC).", "rev-vdW-DF2 single point of a molecule in our DFT code, with a search for lower electronic states (8 atoms): 17 s on 16 vCPUs (AMD EPYC).", "RPBE single point of a molecule in our DFT code, with a search for lower electronic states (8 atoms): 9 s on 16 vCPUs (AMD EPYC).", "HSE06-D3(BJ) single point of a molecule in our DFT code, with a search for lower electronic states (8 atoms): 14 s on one H200.", "ωB97M-V single point of a molecule in our DFT code, with a search for lower electronic states (8 atoms): 23 s on one H200."]}